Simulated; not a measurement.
{"formula": "ZrTaNb4", "space_group": "C2/m", "property": "relaxed structure and formation energy", "method": {"name": "r²SCAN", "program": "dft", "known_error": "On alloys and other crystals with few anions or none in our tests, it missed measured formation enthalpies by 0.05 eV per atom and volumes by 1.5% on average. Its competing phases and elements may have used any of our builds. Put on one zero, their energies agreed within 0.13 meV per atom in nine of ten, but about one magnetic run in fifty ended in another state."}, "notes": ["A learned potential took the relaxation's first steps, and DFT finished it. No distortion of lower symmetry was looked for, except any that an order of spins or orbitals brings, so the crystal may be unstable against one.", "The values with spin–orbit coupling rest on a further run, with no atom moved. All the others leave it out.", "The hull is built from a list of measured and predicted phases of these elements, in the same method. Most of those were relaxed by a learned potential and then loosely by DFT, which in a few left the potential's cell as it was.", "In our tests the cohesive energies of 22 transition metals missed by 0.4 eV per atom on average, and a compound carries its elements' errors in proportion.", "The states at the Fermi level are averaged over about 0.1 eV.", "A label such as Nb1 counts that element's sites, in the structure's order.", "The formation energy is relative to ω-Zr (lower in r²SCAN than its usual form), bcc Ta and bcc Nb.", "Our list of phases has no other structure of this formula, so none was compared."], "values": {"formation_energy_eV_per_atom": 0.052, "energy_above_hull_meV_per_atom": 54, "cohesive_energy_eV_per_atom": 6.51, "band_gap_eV": 0.0, "states_at_fermi_level_per_eV_per_atom": 1.57, "unenhanced_sommerfeld_coefficient_mJ_per_K2_per_mol_of_atoms": 3.71, "density_g_per_cm3": 9.5, "volume_Å3_per_atom": 18.76, "magnetic_order": "none", "formation_energy_with_spin_orbit_eV_per_atom": 0.05, "band_gap_with_spin_orbit_eV": 0.0, "states_at_fermi_level_with_spin_orbit_per_eV_per_atom": 1.57, "dimensions_of_bonding": 3, "is_polar": false, "nearest_neighbours_Å": {"Nb–Nb": 2.74, "Ta–Nb": 2.9, "Zr–Nb": 2.97}, "neighbours": {"Zr": "10 Nb (4 at 2.97, 4 at 2.98 and 2 at 3.28 Å), 2 Zr at 3.33 Å and 2 Ta at 3.37 Å", "Ta": "10 Nb (4 at 2.90, 4 at 2.92 and 2 at 3.27 Å), 2 Ta at 3.33 Å and 2 Zr at 3.37 Å", "Nb1": "9 Nb (4 at 2.74 to 2.83 and 5 at 3.26 to 3.48 Å), 3 Ta (2 at 2.92 and 1 at 3.27 Å) and 2 Zr at 2.97 Å", "Nb2": "9 Nb (4 at 2.83 to 2.88 and 5 at 3.26 to 3.48 Å), 2 Ta at 2.90 Å and 3 Zr (2 at 2.98 and 1 at 3.28 Å)"}, "lowest_mixture_of_other_formulas": [{"formula": "Ta3Nb13", "space_group": "Amm2", "share_of_atoms": 0.784, "formation_energy_eV_per_atom": -0.003, "structure_is_from": "Alexandria"}, {"formula": "Zr", "share_of_atoms": 0.167}, {"formula": "Ta2Nb3", "space_group": "C2/m", "share_of_atoms": 0.049, "formation_energy_eV_per_atom": -0.005, "structure_is_by_analogy": true}], "energy_above_that_mixture_meV_per_atom": 54}, "structure": {"cell": {"a": 10.607, "b": 3.332, "c": 6.738, "beta": 109.04}, "sites": [["Zr", "2a", 0, 0, 0], ["Ta", "2c", 0, 0, 0.5], ["Nb", "4i", 0.3261, 0, 0.6541], ["Nb", "4i", 0.3267, 0, 0.1711]], "relaxed_in": "r²SCAN", "before_relaxation": {"source": "a calculated one from the Alexandria database", "space_group": "P-1", "cell": {"a": 3.34, "b": 5.527, "c": 6.752, "alpha": 107.47, "beta": 90.64, "gamma": 106.19}, "sites": [["Zr", "1a", 0, 0, 0], ["Ta", "1b", 0, 0, 0.5], ["Nb", "2i", 0.3279, 0.6539, 0.6559], ["Nb", "2i", 0.3298, 0.6548, 0.1716]]}}, "notes_on_the_results": {"notes": ["The crystal's relaxation began in space group P-1 with 6 atoms in the primitive cell, and ended within 0.03 Å of the higher symmetry of space group C2/m.", "No lower state came from starting with parallel or opposed spins."]}, "run_times": {"relaxation_and_ground_state": ["The learned potential PET-MAD, first guess at the structure, which DFT may not use (6 atoms): 16 s on 4 vCPUs (AMD EPYC).", "r²SCAN single point, 4 runs (6 atoms): from 11 s (84 k-points, spin-polarised) to 16 s (384 k-points, light settings) on 4 vCPUs (AMD EPYC), summing to 55 s.", "r²SCAN single point, 17 runs (spin-polarised, light settings): from 9 s (6 atoms, 336 k-points) to 21 s (12 atoms, 192 k-points) on 16 vCPUs (AMD EPYC), summing to 3.8 min.", "r²SCAN relaxation, 2 runs (6 atoms): 18 s (385 k-points, 9 steps) and 26 s (864 k-points, 7 steps) on 16 vCPUs (AMD EPYC).", "r²SCAN single point with band energies (6 atoms, 420 k-points, bands at 1,090 k-points): 17 s on 16 vCPUs (AMD EPYC).", "r²SCAN single point with density of states (6 atoms, 180 k-points, 1,440-point k-mesh for the density of states): 12 s on 16 vCPUs (AMD EPYC).", "r²SCAN+SOC single point with density of states (6 atoms, 180 k-points, 1,440-point k-mesh for the density of states): 37 s on 16 vCPUs (AMD EPYC).", "Together these used 94 vCPU-minutes."]}}